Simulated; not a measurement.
{"formula": "MgB2", "space_group": "P6/mmm", "property": "surface energy and work function", "of": {"face": "(1 0 -1 1)", "termination": "B, with Mg at 0.35 Å beneath it as cut"}, "method": {"name": "r²SCAN on a slab", "program": "dft", "known_error": "In our r²SCAN tests, work functions were 0.2 eV too low on average and up to 0.7 (37 faces of 16 crystals), and five elements' mean surface energies within 21% of measurement; compounds' are untested."}, "notes": ["The surface stress is rough: in our test on one face of a metal, it went from 0.8 to 1.9 N/m with the mesh and the thickness.", "The cut breaks 44.4 Mg–B (2.49 Å), 14.8 Mg–Mg (3.07 Å) and 7.4 B–B (1.77 Å) bonds per nm², for the two new faces together.", "The slab is bare and stoichiometric. A learned potential (PET-OMat) chose its cut and starting positions, from which r²SCAN relaxed it. A reconstruction may have been missed, and no other thickness was tried."], "values": {"surface_energy_J_per_m2": 1.89, "work_function_eV": 3.56, "tensile_surface_stress_averaged_over_directions_N_per_m": 0.7, "outer_atoms_move_out_from_slab_middle_A": {"B": -0.14}}, "structure": {"cell": {"a": 3.068, "c": 3.514}, "sites": [["Mg", "1a", 0, 0, 0], ["B", "2d", "1/3", "2/3", 0.5]], "relaxed_in": "r²SCAN", "starting_structure": "a measured one from the Crystallography Open Database", "slab": {"atoms": 21, "thickness_A": 14.8, "surface_cell": {"a": 3.07, "b": 4.66, "gamma": 70.8}}}, "ground_state": {"method": "r²SCAN", "program": "dft", "energy_above_hull_meV_per_atom": 0, "magnetic_order": "none"}, "run_times": {"this_property": ["The learned potential PET-OMat, first guess at the structure, which DFT may not use (3 atoms): 10 s on 4 vCPUs (AMD EPYC).", "The learned potential PET-OMat, screening and relaxations of candidate slabs, 3 runs (at most 112 atoms): from 17 s (1 face) to 2.2 min (12 faces) on 16 vCPUs (Intel Xeon), summing to 2.8 min.", "r²SCAN relaxation in a fixed cell, 4 runs (cell with vacuum): from 32 s (18 atoms, 132 k-points, 4 steps) to 3.1 min (36 atoms, 72 k-points, 7 steps) on 16 vCPUs (AMD EPYC), summing to 5.0 min.", "r²SCAN single point, 5 runs: from 5 s (6 atoms, 3,762 k-points) to 23 s (36 atoms, 144 k-points, cell with vacuum) on 16 vCPUs (AMD EPYC), summing to 84 s.", "r²SCAN single point, 3 runs: from 12 s (3 atoms, 7,200 k-points) to 25 s (6 atoms, 3,600 k-points) on 4 vCPUs, summing to 58 s.", "Together these used 2.5 vCPU-hours.", "These runs were for 4 cuts of its faces together."]}}